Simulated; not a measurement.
{"formula": "HfNi9Zn2", "space_group": "P4/mmm", "property": "magnetocrystalline anisotropy and orbital moments", "method": {"name": "r²SCAN with spin–orbit coupling, in the projected form, by second variation, summed by tetrahedra, without the spins' canting", "program": "dft", "known_error": "On 20 ferromagnetic metals in our tests, given their measured structures and orders, it had the measured easy direction for 16 and the anisotropy constant within a factor of two for 10, but another order can reverse its sign. r²SCAN has no unique form for spins that can tilt. On 60 random magnets with small cells, in the DFT code but with smearing, older PAW data and coarser k-meshes, the spin–orbit part in its multicollinear form, which we trust less, differed from the projected form's by a median of 21%, and had the other sign for 6."}, "notes": ["These values belong to the calculated collinear order, which may well not be the real one, and another order would have others.", "The anisotropy field is 2K/M, the magnetic hardness is √(K/μ₀M²), and the bound on the energy product is for a coercivity as large as that field.", "With so heavy an element, second variation can be a third off a self-consistent result.", "The anisotropy is for 0 K, and includes the dipolar energy. We haven't tested the orbital moments against measurements.", "An element's sites are numbered as they come in the structure.", "The remaining notes are on the crystal's structure and ground state.", "r²SCAN can give a metal moments that are too large, or that the real one lacks, and can choose the wrong order."], "caution": "The crystal's structure or ground state is in some doubt; see the notes after the results.", "values": {"anisotropy_constant_MJ_per_m3": 0.14, "anisotropy_energy_meV_per_magnetic_atom": 0.015, "easy_axis": "c", "direction_is_clear_of_the_k_point_error": true, "anisotropy_field_T": 1.5, "magnetic_hardness_parameter": 1.77, "bound_on_the_energy_product_kJ_per_m3": 11, "spin_magnetisation_T": 0.24, "orbital_moments_μB": {"spins along c": {"Hf": -0.004, "Ni1": 0.004, "Ni2": 0.033, "Ni3": 0.046, "Ni4": 0.02}, "spins along a": {"Hf": -0.005, "Ni1": 0.004, "Ni2": 0.033, "Ni3": 0.038, "Ni4": 0.018}}}, "structure": {"cell": {"a": 3.615, "c": 10.611}, "sites": [["Hf", "1a", 0, 0, 0], ["Ni", "1c", 0.5, 0.5, 0], ["Ni", "2e", 0, 0.5, 0.5], ["Ni", "2h", 0.5, 0.5, 0.3376], ["Ni", "4i", 0, 0.5, 0.178], ["Zn", "2g", 0, 0, 0.3401]], "relaxed_in": "r²SCAN", "starting_structure": "a calculated one from the Alexandria database"}, "ground_state": {"method": "r²SCAN", "program": "dft", "energy_above_hull_meV_per_atom": 22, "magnetic_order": "ferromagnetic", "kind_of_order_is_decided_in_this_method": false}, "notes_on_the_results": {"notes": ["Spin–orbit coupling is added to the collinear state by second variation. In r²SCAN the spin moments within atomic spheres are Hf −0.06, Ni1 0.08, Ni2 0.52, Ni3 0.55, Ni4 0.29 μB.", "The easy axis is c. Spins at right angles to it, along a, cost 0.0154 meV per magnetic atom more, so K = 0.142 MJ/m³, to within about 0.031 from the k-points and how they are summed.", "In meV per magnetic atom, the energy along a less that along c is made of +0.0139 from spin–orbit coupling in second variation with smearing, +0.0019 from removing the smearing and −0.0005 from the dipolar fields between the atoms (without a sample's shape). Half the change in each element's spin–orbit energy is Hf −0.0054, Ni +0.0187, Zn −0.0003. That splits what two elements cause together equally between them, and would add up to the first part if second order were exact.", "Orbital moments are means over a site's atoms, projected on orthogonalised (Löwdin) atomic orbitals, in second variation, and positive where parallel to the atom's spin.", "The dipolar part is summed over the spin density of the run without spin–orbit coupling. It leaves out each atom's field on itself, taking an atom to be all the points that lie nearest to it. With touching spheres as the atoms, it would be −0.0004 meV per magnetic atom, in place of −0.0005.", "In its projected form, r²SCAN sees the spin density only along the direction that is being tested, so a tilt of the spins away from that direction has no exchange field. Symmetry lets the spins cant when they lie along some of these directions. The projected form leaves out the energy of that canting, which can exceed the whole anisotropy, and reverse its sign.", "The finest k-mesh has 2,304 points. The directions' energies are summed on it by tetrahedra, which have no smearing but converge more slowly with the k-mesh. The density, the spin and orbital moments and the elements' shares have a Gaussian smearing of 0.1 eV. The PAW data and the cutoff, of 528 eV, are the defaults of the DFT code.", "The remaining notes are on the crystal's structure and ground state.", "The magnetic order is undecided, since the lowest states are too close to rank with confidence."]}, "run_times": {"this_property": ["r²SCAN single point (12 atoms, 288 k-points, spin-polarised): 26 s on 4 vCPUs (Intel Xeon).", "NumPy and SciPy, dipolar sum over the spin density: 6 s on 4 vCPUs (Intel Xeon).", "r²SCAN single point with force-theorem magnetic anisotropy, continued from the converged state (12 atoms, 288 k-points, 2,304-point k-mesh for the non-self-consistent bands, spin-polarised): 3.5 min on 4 vCPUs (Intel Xeon).", "Together these used 16 vCPU-minutes."]}}